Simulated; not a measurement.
{"material": "amorphous Sc₀.₆Y₀.₄O₀.₉₁N₀.₃₉ on GaN", "family": "amorphous insulators on GaN and silicon carbide", "design": {"channel": "GaN", "host": "Sc", "guest": "Y", "share": 0.4, "nitrogen": 0.3}, "what": "one cell of amorphous Sc₀.₆Y₀.₄O₀.₉₁N₀.₃₉", "formula": "Sc27Y18N17O42", "method": "Quenched from the melt with the learned potential PET-MAD, which also gave the vibrations, and relaxed with its cell in r²SCAN (our DFT code). The gap with vibrations is from one snapshot, so its difference from the gap at rest is noisy. A gap is at Γ. It passes over one filled level for every 20 anions, and up to as many empty ones that are spread over fewer than ten atoms. The optical permittivity is from r²SCAN in VASP.", "check_against_measurements": {"summary": "Barriers for holes were compared with 18 photoemission values from three groups, mostly of simple oxides on GaN. A change of insulator within one group's values was 0.63 eV off, against 1.03 eV for predicting no change, but among the metal oxides alone it was hardly better than predicting no change. Barriers for electrons failed the same check (1.6 eV off, no better than no change), and oxynitrides, the interface's own dipole and the other properties are unchecked.", "properties": {"barrier for holes": {"bar": "missed, with an error in a change of 0.63 eV, where 0.5 was allowed and predicting no change gives 1.03", "least_change_taken_as_resolved": "0.65 eV"}}, "failed": {"barrier for electrons": "an error in a change of 1.63 eV, against a bar of 0.50 and 1.60 for predicting no change"}}, "known_limit": "Against 12 measured cases on GaN and SiC, ten of this method's conduction edges were within about 0.8 eV, as often high as low. MgO's was about 3 eV too low, and that of an oxide of Al and Ti 1.5 eV too high. So a change in the barrier for electrons between insulators was no better than predicting none.", "caveats": ["By our own rule, a cell is partly crystallised if its cations' strongest Bragg peak is over half a perfect crystal's. Glassy ones have 0.15 to 0.4 of it, and some lie between.", "The hybrid's gaps of these glasses can miss those of real films by about 2 eV either way. Silica's is 9.9 eV against a measured 8.9 (Afanas'ev and Stesmans, 2000), and MgO's barriers on GaN are 2.3 eV for holes and 0.1 for electrons, against a measured 1.2 and 2.8 (Supardan and colleagues, 2019)."], "quench_ps": 13.8, "partly_crystallised": false, "density_g_cm3": 4.211, "optical_permittivity_zz": 4.764, "gap_ev": {"r2scan": 2.913, "hse06": 3.735, "dielectric_dependent_pbe0": 4.155, "dielectric_dependent_pbe0_with_vibrations": 3.766}, "cations": {"Sc": {"anions_around": 5.407, "median_bond_angstrom": 2.122}, "Y": {"anions_around": 6.111, "median_bond_angstrom": 2.309}}, "largest_force_left_ev_angstrom": 0.047, "structure_from_learned_potential": {"lattice_angstrom": [[11.385, 0.0, 0.0], [0.0, 11.385, 0.0], [0.0, 0.0, 11.385]], "sites_fractional": [["O", 0.7532, 0.6944, 0.2076], ["Sc", 0.9406, 0.3298, 0.5407], ["Sc", 0.457, 0.7357, 0.6047], ["Sc", 0.1319, 0.8582, 0.2352], ["Y", 0.0761, 0.1488, 0.0779], ["O", 0.0205, 0.4504, 0.9658], ["Y", 0.0783, 0.5968, 0.0964], ["Sc", 0.8667, 0.8452, 0.7582], ["Sc", 0.3838, 0.3142, 0.4338], ["Y", 0.3235, 0.944, 0.9655], ["O", 0.1309, 0.1984, 0.8991], ["N", 0.5401, 0.7267, 0.435], ["Sc", 0.7946, 0.0446, 0.9347], ["Sc", 0.5173, 0.1489, 0.9457], ["O", 0.9046, 0.9784, 0.1002], ["O", 0.902, 0.2191, 0.1445], ["O", 0.5091, 0.8082, 0.1142], ["O", 0.2728, 0.7528, 0.2201], ["Sc", 0.466, 0.3349, 0.6912], ["O", 0.8866, 0.4368, 0.6768], ["Sc", 0.9144, 0.586, 0.5585], ["Sc", 0.8873, 0.6091, 0.2962], ["O", 0.7483, 0.9822, 0.7504], ["O", 0.1646, 0.5183, 0.7864], ["N", 0.3943, 0.9035, 0.5871], ["Y", 0.855, 0.3605, 0.0093], ["O", 0.7182, 0.8739, 0.9936], ["Y", 0.3716, 0.3951, 0.16], ["O", 0.6647, 0.9788, 0.5245], ["Sc", 0.0581, 0.8853, 0.9637], ["N", 0.8354, 0.6744, 0.7089], ["O", 0.8381, 0.2109, 0.8792], ["Sc", 0.4522, 0.5694, 0.3906], ["N", 0.7363, 0.4504, 0.8709], ["Y", 0.5841, 0.1021, 0.3941], ["N", 0.4989, 0.9792, 0.871], ["N", 0.7152, 0.416, 0.1495], ["Sc", 0.8354, 0.0666, 0.2517], ["O", 0.5833, 0.2133, 0.7886], ["Y", 0.0721, 0.0982, 0.4559], ["N", 0.1643, 0.9709, 0.0951], ["Y", 0.1998, 0.3732, 0.9171], ["Sc", 0.8312, 0.0553, 0.574], ["O", 0.3246, 0.6605, 0.4763], ["Y", 0.0644, 0.0893, 0.756], ["O", 0.6631, 0.122, 0.0454], ["Sc", 0.8561, 0.3495, 0.2782], ["O", 0.3391, 0.3963, 0.5881], ["O", 0.8596, 0.7151, 0.4432], ["Sc", 0.3334, 0.0599, 0.5184], ["O", 0.2451, 0.1901, 0.4023], ["N", 0.9858, 0.4755, 0.2186], ["Y", 0.7016, 0.8284, 0.3952], ["N", 0.2173, 0.2708, 0.1467], ["O", 0.066, 0.4531, 0.501], ["O", 0.9852, 0.2547, 0.3736], ["O", 0.9469, 0.9778, 0.8683], ["N", 0.4029, 0.4032, 0.8431], ["N", 0.9973, 0.7425, 0.219], ["Sc", 0.6956, 0.5653, 0.7349], ["N", 0.8247, 0.4624, 0.4287], ["N", 0.9733, 0.7236, 0.9603], ["O", 0.0679, 0.6951, 0.5775], ["O", 0.5292, 0.4228, 0.4348], ["O", 0.7453, 0.2265, 0.5757], ["Sc", 0.6375, 0.5759, 0.1478], ["Sc", 0.9887, 0.8341, 0.4667], ["Sc", 0.6217, 0.2606, 0.1736], ["Y", 0.5629, 0.0304, 0.6902], ["N", 0.9052, 0.9894, 0.4051], ["O", 0.9667, 0.9131, 0.6312], ["Sc", 0.5889, 0.9624, 0.1168], ["Y", 0.9732, 0.5689, 0.8215], ["O", 0.1587, 0.899, 0.4141], ["Sc", 0.6828, 0.3714, 0.487], ["O", 0.1887, 0.0466, 0.6139], ["Sc", 0.8592, 0.8017, 0.1004], ["O", 0.4645, 0.1743, 0.5604], ["O", 0.4054, 0.0131, 0.3529], ["O", 0.3046, 0.4447, 0.3401], ["Sc", 0.5644, 0.4283, 0.9319], ["Y", 0.3735, 0.8259, 0.3771], ["O", 0.305, 0.6923, 0.6955], ["Sc", 0.3855, 0.6826, 0.1075], ["N", 0.6752, 0.9789, 0.2672], ["Y", 0.2101, 0.5459, 0.5849], ["O", 0.5364, 0.5931, 0.9943], ["O", 0.3593, 0.7582, 0.9468], ["O", 0.4272, 0.063, 0.0876], ["O", 0.6247, 0.4199, 0.6543], ["Y", 0.3465, 0.5942, 0.847], ["O", 0.1762, 0.9175, 0.8325], ["O", 0.5067, 0.3067, 0.043], ["O", 0.2691, 0.5377, 0.0424], ["Sc", 0.7536, 0.3024, 0.7495], ["Y", 0.2013, 0.8475, 0.6499], ["Sc", 0.3364, 0.1326, 0.2292], ["N", 0.9728, 0.1679, 0.6085], ["N", 0.4684, 0.2432, 0.2765], ["O", 0.7251, 0.222, 0.3234], ["Y", 0.1257, 0.371, 0.3157], ["O", 0.5491, 0.6746, 0.7534], ["O", 0.4741, 0.565, 0.2152], ["Y", 0.5624, 0.7896, 0.9133]]}, "structure_after_r2scan": {"lattice_angstrom": [[11.381, 0.138, 0.133], [0.138, 11.125, -0.273], [0.133, -0.273, 11.609]], "sites_fractional": [["O", 0.7569, 0.6887, 0.2121], ["Sc", 0.9259, 0.3354, 0.5251], ["Sc", 0.4575, 0.7333, 0.6032], ["Sc", 0.1374, 0.8651, 0.2335], ["Y", 0.0863, 0.1536, 0.0809], ["O", 0.0259, 0.4512, 0.9742], ["Y", 0.0897, 0.5941, 0.1205], ["Sc", 0.8663, 0.8613, 0.741], ["Sc", 0.3786, 0.315, 0.4317], ["Y", 0.3182, 0.9531, 0.9461], ["O", 0.1343, 0.1917, 0.9025], ["N", 0.5401, 0.7207, 0.4307], ["Sc", 0.821, 0.0569, 0.9848], ["Sc", 0.5269, 0.1395, 0.9461], ["O", 0.9255, 0.971, 0.1079], ["O", 0.8939, 0.2021, 0.1193], ["O", 0.5327, 0.7869, 0.117], ["O", 0.2739, 0.7492, 0.2205], ["Sc", 0.4556, 0.3308, 0.6842], ["O", 0.8231, 0.4391, 0.6413], ["Sc", 0.9186, 0.5967, 0.5665], ["Sc", 0.8806, 0.6015, 0.3067], ["O", 0.7449, 0.9839, 0.7148], ["O", 0.1608, 0.5277, 0.7895], ["N", 0.3868, 0.9035, 0.5807], ["Y", 0.859, 0.3607, 0.0052], ["O", 0.7275, 0.8798, 0.0034], ["Y", 0.3699, 0.3916, 0.1563], ["O", 0.6541, 0.9776, 0.5106], ["Sc", 0.056, 0.8866, 0.9691], ["N", 0.8567, 0.6738, 0.7278], ["O", 0.8524, 0.2004, 0.875], ["Sc", 0.4562, 0.5637, 0.383], ["N", 0.7483, 0.4412, 0.8685], ["Y", 0.5899, 0.1144, 0.3949], ["N", 0.4981, 0.9768, 0.8577], ["N", 0.723, 0.4193, 0.1489], ["Sc", 0.8423, 0.0671, 0.261], ["O", 0.5874, 0.2196, 0.7945], ["Y", 0.0675, 0.0972, 0.4701], ["N", 0.172, 0.9704, 0.0913], ["Y", 0.2012, 0.374, 0.9084], ["Sc", 0.8173, 0.0555, 0.5644], ["O", 0.3284, 0.6565, 0.4789], ["Y", 0.0372, 0.0975, 0.7611], ["O", 0.6626, 0.1191, 0.0506], ["Sc", 0.8514, 0.3483, 0.2722], ["O", 0.3267, 0.392, 0.5876], ["O", 0.8533, 0.7174, 0.4571], ["Sc", 0.3271, 0.0627, 0.5172], ["O", 0.2391, 0.1903, 0.405], ["N", 0.9915, 0.4686, 0.2263], ["Y", 0.6977, 0.8229, 0.389], ["N", 0.2206, 0.2653, 0.1587], ["O", 0.0541, 0.4543, 0.5183], ["O", 0.98, 0.2431, 0.3661], ["O", 0.9363, 0.9662, 0.8705], ["N", 0.39, 0.3982, 0.8385], ["N", 0.9992, 0.7493, 0.2551], ["Sc", 0.7107, 0.5608, 0.7432], ["N", 0.8194, 0.4619, 0.4171], ["N", 0.9901, 0.7213, 0.9992], ["O", 0.0716, 0.7033, 0.5634], ["O", 0.5267, 0.4172, 0.4458], ["O", 0.7147, 0.2218, 0.5561], ["Sc", 0.6372, 0.5804, 0.133], ["Sc", 0.9922, 0.8272, 0.4449], ["Sc", 0.6232, 0.2669, 0.1697], ["Y", 0.5582, 0.0305, 0.6805], ["N", 0.906, 0.9909, 0.4073], ["O", 0.9766, 0.927, 0.625], ["Sc", 0.5957, 0.9541, 0.1232], ["Y", 0.9824, 0.5875, 0.8515], ["O", 0.164, 0.9117, 0.4081], ["Sc", 0.6807, 0.3959, 0.5148], ["O", 0.1816, 0.0619, 0.6225], ["Sc", 0.8637, 0.8005, 0.1205], ["O", 0.4576, 0.1733, 0.5602], ["O", 0.4121, 0.0114, 0.3519], ["O", 0.3023, 0.4452, 0.3408], ["Sc", 0.5599, 0.4133, 0.9067], ["Y", 0.3719, 0.8233, 0.3811], ["O", 0.3059, 0.6947, 0.6968], ["Sc", 0.3922, 0.6833, 0.1029], ["N", 0.6897, 0.9724, 0.2631], ["Y", 0.2094, 0.5501, 0.5869], ["O", 0.537, 0.5846, 0.9759], ["O", 0.3694, 0.7666, 0.951], ["O", 0.4318, 0.0533, 0.0816], ["O", 0.5965, 0.4338, 0.6779], ["Y", 0.343, 0.599, 0.8467], ["O", 0.1662, 0.9102, 0.8303], ["O", 0.5112, 0.3107, 0.0358], ["O", 0.2722, 0.5364, 0.0414], ["Sc", 0.7635, 0.2851, 0.7467], ["Y", 0.1937, 0.8542, 0.6464], ["Sc", 0.342, 0.1227, 0.2275], ["N", 0.9442, 0.1865, 0.6201], ["N", 0.4688, 0.2426, 0.271], ["O", 0.7287, 0.2161, 0.3049], ["Y", 0.1273, 0.3615, 0.3216], ["O", 0.5666, 0.6919, 0.7429], ["O", 0.4769, 0.5586, 0.2075], ["Y", 0.5703, 0.7936, 0.9086]]}, "run_times": ["r²SCAN and HSE06 on the channel's crystal in our DFT code (4 atoms): 11 s on 16 vCPUs (Intel Xeon).", "melt, quench and vibrations of the glass with PET-MAD, 6 runs (104 atoms): 1,626 to 2,167 s each on 4 vCPUs (AMD EPYC).", "r²SCAN relaxation of the glass in our DFT code, 6 runs (104 atoms): 159 to 746 s each on 16 vCPUs (Intel Xeon).", "levels of the glass in our DFT code, once with HSE06 and twice with dielectric-dependent PBE0, 6 runs (104 atoms): 358 to 598 s each on 16 vCPUs (Intel Xeon).", "melt and quench of the insulator on the channel with PET-MAD, 10 runs (291 atoms): 619 to 1,644 s each on 16 vCPUs (AMD EPYC, Intel Xeon).", "r²SCAN relaxation of the stack in our DFT code, 10 runs (381 atoms): 455 to 1,761 s each on 16 vCPUs (Intel Xeon)."]}